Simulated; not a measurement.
{"formula": "Ga2Sn2S5", "space_group": "Pna2_1", "property": "relaxed structure and ground state", "method": {"name": "optB86b-vdW", "program": "VASP 6.6.1", "in_general": "The crystal is relaxed with density functional theory in VASP, a plane-wave PAW code, using optB86b-vdW, a nonlocal van der Waals functional, with spin. DFT starts from a learned potential's guess (PET-MAD or PET-OMat) where that lies near the starting structure, and from the starting structure too where the guess goes far. A few collinear magnetic orders are tried wherever a moment survives, and the relaxation keeps the starting symmetry unless such an order lowers it. All this is at 0 K, for perfectly ordered crystals, without zero-point energy, spin–orbit coupling or a Hubbard U. VASP gives the energies, forces and stresses, and our own optimiser moves the atoms and the cell, with the stress corrected for the finite cutoff."}, "values": {"volume_Å3_per_atom": 23.47, "density_g_per_cm3": 4.22, "formation_energy_eV_per_atom": -0.644, "band_gap_eV": 1.57, "least_direct_gap_eV": 1.63, "magnetic_order": "none"}, "structure": {"cell": {"a": 12.421, "b": 6.235, "c": 10.911}, "sites": [["Ga", "4a", 0.1797, 0.1417, 0], ["Ga", "4a", 0.2325, 0.6347, 0.1699], ["Sn", "4a", 0.0201, 0.4453, 0.5252], ["Sn", "4a", 0.047, 0.0505, 0.3016], ["S", "4a", 0.0011, 0.1334, 0.0594], ["S", "4a", 0.0589, 0.6343, 0.2489], ["S", "4a", 0.1708, 0.956, 0.8174], ["S", "4a", 0.2134, 0.4875, 0.6493], ["S", "4a", 0.2251, 0.4919, 0.9773]], "relaxed_in": "optB86b-vdW", "starting_structure": "a measured one from the Crystallography Open Database", "before_relaxation": {"space_group": "Pna2_1", "cell": {"a": 12.41, "b": 6.22, "c": 10.88}, "sites": [["Ga", "4a", 0.1804, 0.145, 0], ["Ga", "4a", 0.2321, 0.6374, 0.1695], ["Sn", "4a", 0.0212, 0.4455, 0.527], ["Sn", "4a", 0.0452, 0.0508, 0.3004], ["S", "4a", 0.0031, 0.138, 0.0578], ["S", "4a", 0.0595, 0.6377, 0.246], ["S", "4a", 0.1711, 0.964, 0.8156], ["S", "4a", 0.2142, 0.4879, 0.6471], ["S", "4a", 0.2271, 0.4934, 0.9778]]}}, "measured": ["Measured at an unlisted temperature: a = 12.410 Å, b = 6.220 Å and c = 10.880 Å (Acta Crystallographica C 39, 814, 1983; COD 2020143). The relaxed volume is 0.6% larger. In the measured cell, the relaxed fractional coordinates put every atom within 0.06 Å of its measured place."], "notes_on_the_results": {"notes": ["Relaxed Ga₂Sn₂S₅: space group Pna2_1, 36 atoms in the primitive cell, 23.47 Å³ per atom, 4.22 g/cm³", "Neighbours: Ga1 and Ga2 have 4 S at 2.27 to 2.32 Å [GaS₄ tetrahedron, angles 101 to 118°]. Sn1 has 5 S (3 at 2.67 to 2.77 and 2 at 3.11 to 3.27 Å) [1 more S at 3.64 Å]. Sn2 has 4 S (3 at 2.66 to 2.75 and 1 at 3.10 Å) [SnS₄, all to one side, with angles of 75 to 154°; 2 more S at 3.43 to 3.44 Å]. S1 and S2 have 1 Ga at 2.31 to 2.32 Å and 3 Sn (2 at 2.66 to 2.75 and 1 at 3.10 to 3.27 Å). S3 and S4 have 2 Ga at 2.30 to 2.31 Å (107 to 110° apart) and 1 Sn at 2.71 to 2.77 Å. S5 has 2 Ga at 2.27 and 2.28 Å (107° apart) and 1 Sn at 3.11 Å. The shortest Sn–Sn distance is 3.48 Å, Ga–Sn 3.55 Å and Ga–Ga 3.65 Å.", "Formation energy: −0.644 eV per atom, from α-Ga (space group Cmce), white Sn (space group I4_1/amd; optB86b-vdW puts this form 23 meV per atom lower than grey Sn) and orthorhombic S₈ (space group Fddd).", "Magnetism: no moments survive from a start with parallel spins.", "Band gap (optB86b-vdW): 1.57 eV, indirect, from a point near k = (0, 0.25, 0) to a point near k = (0.5, 0.34, 0.07). At their nearest, the two edges' k-points lie 0.27 Å⁻¹ apart. The least direct gap is 1.63 eV, at a point near k = (0.02, 0.3, 0.02). Here k is in the reciprocal axes of the conventional cell."]}, "run_times": {"this_calculation": ["The learned potential PET-MAD, first guess at the structure, which DFT may not use (36 atoms): 17 s on 4 vCPUs (AMD EPYC).", "VASP, optB86b-vdW single point, 2 runs (36 atoms): 4.9 min (8 k-points, spin-polarised, light settings) and 5.5 min (45 k-points) on 32 vCPUs.", "The learned potential PET-OMat, finite-difference Hessian to precondition DFT's relaxation (36 atoms): 24 s on 4 vCPUs (AMD EPYC).", "VASP, optB86b-vdW relaxation (36 atoms, 8 k-points, 4 steps): 11 min on 32 vCPUs (AMD EPYC).", "VASP, optB86b-vdW single point with band energies (36 atoms, 12 k-points, bands at 92 k-points): 26 min on 32 vCPUs (Intel Xeon).", "Together these used 26 vCPU-hours."]}}